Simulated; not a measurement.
{"formula": "K3NaBr4", "space_group": "Cmmm", "property": "electric field gradients and quadrupole couplings", "method": {"name": "r²SCAN+rVV10", "program": "dft", "known_error": "In our tests on 74 crystals, 83 quadrupole couplings of various elements lay typically 10% from the measured ones, and within 25% four times in five, though small ones can be far off."}, "notes": ["The gradients are for atoms at rest. Vzz is the tensor's principal value of largest size. A coupling is the size of eQVzz/h, for the isotope's tabulated quadrupole moment Q (Stone, IAEA, INDC(NDS)-0833, 2021). A site's number counts its element's sites in the structure's order.", "The remaining notes are on the crystal's structure and ground state.", "The gap of a halide in r²SCAN+rVV10 is typically 25 to 35% too narrow, by our tests."], "caution": "Some of these results are doubtful; see the notes after them.", "structure": {"cell": {"a": 9.059, "b": 12.775, "c": 4.511}, "sites": [["K", "2a", 0, 0, 0], ["K", "4f", 0.25, 0.25, 0.5], ["Na", "2b", 0.5, 0, 0], ["Br", "4h", 0.2673, 0, 0.5], ["Br", "4i", 0, 0.2599, 0]], "relaxed_in": "r²SCAN+rVV10", "starting_structure": "a calculated one from the Alexandria database"}, "values": {"sites": {"K1": {"Vzz_1e21_V_per_m2": -0.35, "asymmetry": 0.65, "isotope": "39K", "quadrupole_coupling_size_MHz": 0.516, "highest_NQR_line_MHz": 0.275}, "K2": {"Vzz_1e21_V_per_m2": -0.53, "asymmetry": 0.91, "isotope": "39K", "quadrupole_coupling_size_MHz": 0.767, "highest_NQR_line_MHz": 0.433}, "Na": {"Vzz_1e21_V_per_m2": 0.118, "asymmetry": 0.2, "isotope": "23Na", "quadrupole_coupling_size_MHz": 0.296, "highest_NQR_line_MHz": 0.149}, "Br1": {"Vzz_1e21_V_per_m2": -3.36, "asymmetry": 0.17, "Vzz_axis": "along b (towards a neighbouring K)", "isotope": "79Br", "quadrupole_coupling_size_MHz": 25.1, "highest_NQR_line_MHz": 12.6}, "Br2": {"Vzz_1e21_V_per_m2": 3.38, "asymmetry": 0.08, "Vzz_axis": "along b (along its bonds to K and Na)", "isotope": "79Br", "quadrupole_coupling_size_MHz": 25.2, "highest_NQR_line_MHz": 12.6}}}, "ground_state": {"method": "r²SCAN+rVV10", "program": "dft", "energy_above_hull_meV_per_atom": 17, "magnetic_order": "none"}, "notes_on_the_results": {"notes": ["By Löwdin's projections, Br1's p orbital along the axis of Vzz holds 1.93 electrons, and the two across it 1.92 each on average; Br2's p orbital along the axis of Vzz holds 1.92 electrons, and the two across it 1.93 each on average. These counts move charge from anions to cations, so they compare only between sites with like neighbours, and to about 0.03 electron. In our tests an imbalance of under 0.2 electron followed the gradient poorly.", "Where the asymmetry is near 1, Vzz's sign and axis say little."]}, "run_times": {"this_property": ["r²SCAN+rVV10 single point with electric field gradients (8 atoms, 128 k-points): 15 s on 4 vCPUs (Intel Xeon).", "r²SCAN+rVV10 single point (8 atoms, 128 k-points): 15 s on 4 vCPUs (Intel Xeon).", "Together these used 2.0 vCPU-minutes."]}}